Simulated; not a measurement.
{"formula": "Ca3Rh", "space_group": "Cmcm", "property": "plasma frequency and Fermi velocity", "method": {"name": "r²SCAN+rVV10", "program": "The DFT code and BoltzTraP2 26.3.1", "known_error": "In our tests on 28 metals, its plasma frequencies missed the measured ones by 13% in the median and were mostly too high, most of all in the magnets Fe and FeSn, at 1.7 and 2.6 times the measured."}, "notes": ["BoltzTraP2 interpolated the bands from 420 irreducible k-points. The sums over the Fermi surface are at 300 K, without spin–orbit coupling. The plasma frequency is Drude's, unscreened. All electrons are taken to have one mean free path λ, which isn't calculated. Correlations that make electrons heavier are left out."], "caution": "The crystal's structure or ground state is in some doubt; see the notes after the results.", "structure": {"cell": {"a": 4.034, "b": 12.504, "c": 9.378}, "sites": [["Ca", "4c", 0, 0.083, 0.25], ["Ca", "8f", 0, 0.3496, 0.069], ["Rh", "4c", 0, 0.7452, 0.25]], "relaxed_in": "r²SCAN+rVV10", "starting_structure": "a calculated one from the Alexandria database"}, "values": {"plasma_frequency_eV": 3.36, "rms_fermi_velocity_1e5_m_per_s": 4.64, "resistivity_times_mean_free_path_1e-16_ohm_m2": 21.1, "lowest_plasma_frequency_eV": 3.2, "highest_plasma_frequency_eV": 3.64, "resistivity_times_mean_free_path_along_best_axis_1e-16_ohm_m2": 18.0, "resistivity_times_mean_free_path_along_worst_axis_1e-16_ohm_m2": 23.4}, "ground_state": {"method": "r²SCAN+rVV10", "program": "dft", "energy_above_hull_meV_per_atom": 12, "magnetic_order": "none"}, "notes_on_the_results": {"notes": ["The plasma frequency is 3.64 eV along b, 3.22 along c and 3.20 along a, with a root mean square of 3.36. On their own k-mesh, these sums have 0.59 states per eV and atom at the Fermi level.", "The resistivity times λ is 18.0 × 10⁻¹⁶ Ω m² along b, 23.0 along a and 23.4 along c, with a harmonic mean of 21.1.", "The remaining notes are on the crystal's structure and ground state.", "The crystal lies 12 meV per atom above another structure of this formula, one built by analogy with a form of Eu₃Rh, in space group Pnma."]}, "run_times": {"this_property": ["r²SCAN+rVV10 single point with band energies, 5 runs (8 atoms, 240 k-points): from 8 s (bands at 168 k-points) to 13 s (bands at 320 k-points) on 16 vCPUs (AMD EPYC), summing to 54 s.", "BoltzTraP2, band interpolation and Boltzmann transport, 3 runs (8 atoms): from 4 s (5 bands, 68 irreducible k-points) to 5 s (6 bands, 420 irreducible k-points) on 4 vCPUs (AMD EPYC), summing to 14 s.", "Together these used 15 vCPU-minutes."]}}